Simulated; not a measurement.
{"formula": "La4OsRhCl2", "space_group": "P2/m", "property": "plasma frequency and Fermi velocity", "method": {"name": "r²SCAN+rVV10", "program": "The DFT code and BoltzTraP2 26.3.1", "known_error": "In our tests on 28 metals, its plasma frequencies missed the measured ones by 13% in the median and were mostly too high, most of all in the magnets Fe and FeSn, at 1.7 and 2.6 times the measured."}, "notes": ["BoltzTraP2 interpolated the bands from 666 irreducible k-points. The sums over the Fermi surface are at 300 K, without spin–orbit coupling. The plasma frequency is Drude's, unscreened. All electrons are taken to have one mean free path λ, which isn't calculated. Correlations that make electrons heavier are left out."], "structure": {"cell": {"a": 7.117, "b": 4.123, "c": 7.899, "beta": 107.45}, "sites": [["La", "2m", 0.2588, 0, 0.7941], ["La", "2n", 0.2317, 0.5, 0.209], ["Os", "1a", 0, 0, 0], ["Rh", "1e", 0.5, 0.5, 0], ["Cl", "1f", 0, 0.5, 0.5], ["Cl", "1g", 0.5, 0, 0.5]], "relaxed_in": "r²SCAN+rVV10", "starting_structure": "a calculated one from the Alexandria database"}, "values": {"plasma_frequency_eV": 2.95, "rms_fermi_velocity_1e5_m_per_s": 4.82, "resistivity_times_mean_free_path_1e-16_ohm_m2": 28.7, "lowest_plasma_frequency_eV": 1.09, "highest_plasma_frequency_eV": 3.58, "resistivity_times_mean_free_path_along_best_axis_1e-16_ohm_m2": 19.5, "resistivity_times_mean_free_path_along_worst_axis_1e-16_ohm_m2": 171}, "ground_state": {"method": "r²SCAN+rVV10", "program": "dft", "energy_above_hull_meV_per_atom": 0, "magnetic_order": "none"}, "notes_on_the_results": {"notes": ["The plasma frequency is 3.58 eV along b, 3.47 along a and 1.09 normal to the ab plane, with a root mean square of 2.95. On their own k-mesh, these sums have 0.40 states per eV and atom at the Fermi level.", "The resistivity times λ is 19.5 × 10⁻¹⁶ Ω m² along b, 21.0 along a and 171 normal to the ab plane, with a harmonic mean of 28.7."]}, "run_times": {"this_property": ["r²SCAN+rVV10 single point with band energies, 5 runs (8 atoms, 210 k-points): from 12 s (bands at 99 k-points) to 28 s (bands at 320 k-points) on 16 vCPUs (Intel Xeon), summing to 1.7 min.", "BoltzTraP2, band interpolation and Boltzmann transport, 3 runs (8 atoms, 4 bands): from 2 s (99 irreducible k-points) to 3 s (666 irreducible k-points) on 4 vCPUs (Intel Xeon), summing to 7 s.", "Together these used 27 vCPU-minutes."]}}